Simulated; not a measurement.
{"formula": "C6H6ONBr", "space_group": "P2_1", "property": "relaxed structure and formation energy", "method": {"name": "r²SCAN+rVV10", "program": "dft", "known_error": "On molecular and organic crystals with hydrogen in our tests, none with a Hubbard U, it put 14 formation energies 0.1 eV per atom below their measured enthalpies, and made volumes 5% too small, on average. Its competing phases and elements may have used any of our builds. Put on one zero, their energies agreed within 0.13 meV per atom in nine of ten, but about one magnetic run in fifty ended in another state."}, "notes": ["The hull is built from a list of measured and predicted phases of these elements, in the same method. Most of those were relaxed by a learned potential and then loosely by DFT, which in a few left the potential's cell as it was.", "The formation energy leaves out zero-point energy, which matters with so much hydrogen.", "The cohesive energy is relative to free atoms, and not to free molecules.", "An organic compound can lie far above the hull and still keep, since its bonds change only over high barriers.", "A label such as C1 counts that element's sites, in the structure's order.", "The formation energy is relative to graphite, H₂ molecules, O₂ molecules, N₂ molecules and solid Br₂.", "In a crystal of molecules, the gap in r²SCAN+rVV10 was typically 35 to 45% narrower than by G₀W₀ in our tests."], "structure": {"cell": {"a": 3.865, "b": 8.901, "c": 9.002, "beta": 90.59}, "sites": [["C", "2a", 0.0235, 0, 0.3482], ["C", "2a", 0.0566, 0.6372, 0.8787], ["C", "2a", 0.1028, 0.5067, 0.7962], ["C", "2a", 0.1839, 0.6509, 0.0367], ["C", "2a", 0.1884, 0.1258, 0.4054], ["C", "2a", 0.2266, 0.2521, 0.3172], ["H", "2a", 0.0062, 0.3994, 0.5856], ["H", "2a", 0.0424, 0.1646, 0.892], ["H", "2a", 0.2393, 0.4123, 0.8448], ["H", "2a", 0.3375, 0.7541, 0.0454], ["H", "2a", 0.359, 0.3515, 0.3582], ["H", "2a", 0.2483, 0.4412, 0.1052], ["O", "2a", 0.3922, 0.5303, 0.0845], ["N", "2a", 0.1066, 0.2574, 0.1778], ["Br", "2a", 0.3631, 0.1228, 0.603]], "relaxed_in": "r²SCAN+rVV10", "before_relaxation": {"source": "a measured one from the Crystallography Open Database", "space_group": "P2_1", "cell": {"a": 4.039, "b": 8.974, "c": 9.224, "beta": 93.09}, "sites": [["C", "2a", 0.026, 0, 0.3533], ["C", "2a", 0.045, 0.6269, 0.8743], ["C", "2a", 0.098, 0.5017, 0.7885], ["C", "2a", 0.169, 0.6359, 0.032], ["C", "2a", 0.195, 0.1209, 0.4041], ["C", "2a", 0.24, 0.24, 0.3158], ["H", "2a", 0.0051, 0.4179, 0.5874], ["H", "2a", 0.0189, 0.134, 0.9071], ["H", "2a", 0.2165, 0.4205, 0.8268], ["H", "2a", 0.2848, 0.7292, 0.0484], ["H", "2a", 0.3583, 0.3217, 0.3528], ["H", "2a", 0.4436, 0.5274, 0.1585], ["O", "2a", 0.3828, 0.5183, 0.0727], ["N", "2a", 0.12, 0.2437, 0.1775], ["Br", "2a", 0.3738, 0.123, 0.5989]]}}, "values": {"formation_energy_eV_per_atom": -0.135, "energy_above_hull_meV_per_atom": 318, "cohesive_energy_eV_per_atom": 4.76, "band_gap_eV": 3.82, "gap_is_direct": false, "least_direct_gap_eV": 3.91, "density_g_per_cm3": 2.02, "volume_Å3_per_atom": 10.32, "magnetic_order": "none", "dimensions_of_bonding": 0, "is_polar": true, "nearest_neighbours_Å": {"H–O": 0.99, "C–H": 1.08, "C–N": 1.33, "C–C": 1.39, "C–Br": 1.9}, "neighbours": {"C1 and C3": "1 H at 1.08 Å and 2 C at 1.39 Å (C–C–C 118 to 119°)", "C2": "1 N at 1.34 Å and 2 C at 1.39 and 1.51 Å", "C4": "2 H at 1.10 Å (107° apart), 1 O at 1.41 Å and 1 C at 1.51 Å (O–C–C 114°)", "C5": "2 C at 1.39 Å (120° apart) and 1 Br at 1.90 Å", "C6": "1 H at 1.08 Å, 1 N at 1.33 Å and 1 C at 1.39 Å (N–C–C 122°)", "H1, H2, H3, H4 and H5": "1 C at 1.08 to 1.10 Å", "H6": "1 O at 0.99 Å, facing 1 N at 1.85 Å (O–H···N 161°)", "O": "1 H at 0.99 Å and 1 C at 1.41 Å", "N": "2 C at 1.33 and 1.34 Å (119° apart)", "Br": "1 C at 1.90 Å"}, "lowest_mixture_of_other_formulas": [{"formula": "NH4Br", "space_group": "P-43m", "share_of_atoms": 0.4, "formation_energy_eV_per_atom": -0.6, "structure_is_from": "the Materials Project"}, {"formula": "C", "share_of_atoms": 0.4}, {"formula": "H2O", "space_group": "R-3", "share_of_atoms": 0.2, "formation_energy_eV_per_atom": -1.067, "structure_is_from": "the Materials Project"}], "energy_above_that_mixture_meV_per_atom": 318}, "measured": ["The calculation began from the structure of COD 2208843 (Wu et al., Acta Crystallographica E, 2006, doi:10.1107/S1600536806015066).", "Measured: volume 11.13 Å³/atom (293 K, diffraction)."], "notes_on_the_results": {"notes": ["DFT reaches this structure both by itself and after a learned potential has taken the relaxation's first steps. No distortion of lower symmetry was looked for, except any that an order of spins or orbitals brings, so the crystal may be unstable against one.", "Its volume ends 7% smaller than in the measured structure from which it began. The calculation leaves out thermal and zero-point expansion.", "The strongest bonds, judged by their lengths, form separate C₆H₆ONBr groups, and the shortest contact between those is H–N at 1.85 Å. Between atoms other than H it is O–N at 2.80 Å.", "Another structure of this formula, in space group Pbca, made of separate C₆H₆ONBr molecules whose atoms are bonded differently, lies 35 meV per atom below the crystal. That structure has a formation energy of −0.170 eV per atom and 10.7 Å³ per atom, and is listed with 120 atoms in its primitive cell. On its own mesh of k-points, that structure's gap is 3.2 eV in r²SCAN+rVV10.", "No moments survive from a start with parallel spins.", "The band gap is indirect, from the zone-boundary point k = (0, 0, 0.5) to a point near k = (0.49, 0.28, −0.5). The least direct gap lies at a point near k = (0.48, 0.33, −0.5). Here k is in the reciprocal axes of the conventional cell."]}, "run_times": {"relaxation_and_ground_state": ["The learned potential PET-MAD, first guess at the structure, which DFT may not use (30 atoms): 28 s on 4 vCPUs (AMD EPYC).", "r²SCAN+rVV10 single point, 2 runs (30 atoms, spin-polarised): 6 s (32 k-points) and 13 s (45 k-points) on 16 vCPUs (AMD EPYC).", "r²SCAN+rVV10 relaxation, 5 runs (30 atoms): from 8 s (32 k-points, 2 steps) to 25 s (45 k-points, 14 steps) on 16 vCPUs (AMD EPYC), summing to 76 s.", "r²SCAN+rVV10 single point with band energies, 3 runs (30 atoms, 32 k-points): from 9 s (bands at 15 k-points) to 15 s (bands at 86 k-points) on 16 vCPUs (AMD EPYC), summing to 37 s.", "Together these used 37 vCPU-minutes."]}}